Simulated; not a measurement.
{"formula": "NiSe2O5", "space_group": "C2/c", "property": "effective masses", "method": {"name": "r²SCAN+U without spin–orbit coupling or phonons, as the bare bands' conductivity masses, averaged over each edge's carriers at 300 K", "program": "The DFT code and BoltzTraP2 26.3.1"}, "notes": ["A carrier's mass is the harmonic mean over directions.", "The distance to the next band is the least at one k-point, among the states within 0.1 eV of the edge.", "The moments are held in their order, which a real crystal may have lost at 300 K. Another order, even of nearly the same energy, can halve or double a heavy mass.", "These masses can depend strongly on the U, and with the same U two codes differed by a quarter in one of our tests. Real carriers in such a crystal may hop as small polarons, which are left out.", "The remaining notes are on the crystal's structure and ground state.", "In our tests on oxides of divalent Mn or Ni, the gap in r²SCAN with a U was mostly too narrow, by up to 1.8 eV.", "r²SCAN+U can choose the wrong magnetic order, or give one to a crystal that really has none."], "caution": "Some of these results are doubtful; see the notes after them.", "values": {"electron_mass_mₑ": 6.1, "electron_masses_by_direction_mₑ": {"at 6° from [10−1]": 4.1, "along b": 7.1, "at 14° from [101]": 9.1}, "electron_density_of_states_mass_mₑ": 8.6, "effective_density_of_conduction_states_at_300_K_per_cm3": 6.3e+20, "distance_to_the_next_conduction_band_of_its_spin_eV": 0.0, "hole_mass_mₑ": 2.8, "hole_masses_by_direction_mₑ": {"along c": 1.8, "normal to the bc plane": 3.8, "along b": 4.0}, "hole_density_of_states_mass_mₑ": 4.4, "effective_density_of_valence_states_at_300_K_per_cm3": 2.3e+20, "distance_to_the_next_valence_band_of_its_spin_eV": 0.06}, "structure": {"cell": {"a": 7.931, "b": 10.503, "c": 5.716, "beta": 118.3}, "sites": [["Ni", "4e", 0, 0.0765, 0.25], ["Se", "8f", 0.1516, 0.3556, 0.123], ["O", "4e", 0, 0.4233, 0.25], ["O", "8f", 0.1465, 0.067, 0.6629], ["O", "8f", 0.1898, 0.2065, 0.2348]], "relaxed_in": "r²SCAN+U (U = 2.4 eV on Ni)", "starting_structure": "a guess, made by putting other elements into another crystal's structure, and relaxing or resizing it with learned potentials"}, "ground_state": {"method": "r²SCAN+U", "program": "dft", "energy_above_hull_meV_per_atom": 0, "magnetic_order": "antiferromagnetic"}, "notes_on_the_results": {"notes": ["The magnetic cell is twice as large as the crystal's primitive cell. That folds the bands, so the next band can be the same one, brought from another wavevector."], "on_the_method": {"known_error": "We have no test on magnets or on bands as narrow as its electrons', whose masses depend strongly on the functional and the U, and whose real carriers often hop as small polarons."}}, "run_times": {"this_property": ["r²SCAN+U single point with band energies, 7 runs (32 atoms, 90 k-points, spin-polarised): from 40 s (bands at 2 k-points) to 3.5 min (bands at 320 k-points) on 16 vCPUs (AMD EPYC), summing to 14 min.", "BoltzTraP2, band interpolation and Boltzmann transport (32 atoms, 20 bands, 604 irreducible k-points): 34 s on 4 vCPUs (AMD EPYC).", "Together these used 3.7 vCPU-hours."]}}